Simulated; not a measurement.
{"formula": "Ta2WO6", "space_group": "P4_2/mnm", "property": "magnetic ground state among collinear orders", "method": {"name": "r²SCAN+U (U = 3 eV on W)", "program": "dft", "known_error": "On oxides and halides with a U in our tests, it told rightly whether a magnet has a net moment or is an antiferromagnet in 158 of 184, missed measured ordered moments by 0.3 μB on average, and gave an order to 10 of 11 that really have none. Its competing phases and elements may have used any of our builds. Put on one zero, their energies agreed within 0.13 meV per atom in nine of ten, but about one magnetic run in fifty ended in another state."}, "notes": ["The moments are spins alone, and a site's is that within a sphere whose radius is about 0.4 of its atom's shortest bond. That holds only a third to three quarters of a 4d or 5d ion's spin.", "The values with spin–orbit coupling rest on a further run, with no atom moved and the spins started along c. All the others leave it out.", "The gap in r²SCAN+U may be too narrow, but a U on Mo or W can also open a gap in a crystal that is really a metal.", "The magnetic orders were compared without spin–orbit coupling, which is strong on W, and can change which is lowest."], "caution": "Some of these results are doubtful; see the notes after them.", "values": {"magnetic_order": "antiferromagnetic", "kind_of_order_is_decided_in_this_method": true, "net_moment_μB_per_formula_unit": 0.0, "site_moments_μB": {"Ta": [0.05, -0.05], "W": [1.06, -1.06]}, "with_spin_orbit": {"sizes_of_spin_moments_μB": {"W": 1.04}}, "without_it_on_the_same_k_points": {"sizes_of_spin_moments_μB": {"W": 1.06}}, "list_of_orders": [{"order": "the ground state's order (spins opposed in none of the W–W pairs at 4.94 Å and all at 5.60 Å)", "energy_meV_per_magnetic_atom": -29}, {"order": "spins opposed in half of the W–W pairs at 4.94 Å and half at 5.60 Å", "energy_meV_per_magnetic_atom": -20}, {"order": "spins opposed in none of the W–W pairs at 4.94 Å and half at 5.60 Å", "energy_meV_per_magnetic_atom": -14.8}, {"order": "spins opposed in all of the W–W pairs at 4.94 Å and half at 5.60 Å", "energy_meV_per_magnetic_atom": -12.3}, {"order": "parallel spins", "energy_meV_per_magnetic_atom": 0}]}, "structure": {"cell": {"a": 4.942, "c": 8.745}, "sites": [["Ta", "4e", 0, 0, 0.3221], ["W", "2a", 0, 0, 0], ["O", "4f", 0.3119, 0.3119, 0], ["O", "8j", 0.2835, 0.2835, 0.3264]], "relaxed_in": "r²SCAN+U (U = 3 eV on W)", "starting_structure": "a guess, made by putting other elements into a known structure and scaling its cell"}, "ground_state": {"method": "r²SCAN+U", "program": "dft", "energy_above_hull_meV_per_atom": 150}, "notes_on_the_results": {"notes": ["By their coarse meshes of k-points, the list's energies can be several meV off.", "The lowest calculated mixture of competing phases rests on the fitted energy of W, with which that metal's compounds are usually off by 0.1 eV for each of its atoms, and seldom by over 0.3. Alloys and other metal-rich compounds of W are left out in r²SCAN+U, and one of them might lower the mixture.", "Spins are parallel out to 4.94 Å, and opposed in all of the W–W pairs at 5.60 Å and in none at 6.99 Å. The spins form alternating (001) layers, 4.4 Å apart.", "This is the lowest state found from six collinear starts. The list's distances and energies, per W, are from rougher runs with fewer k-points, on the structure relaxed from parallel spins. With the two compared states relaxed and with the full k-points, this state lies 29 meV per W below parallel spins. The list leaves out the state without moments, which lies at +733.", "The electrons with a U may settle in several states, and this is the lowest that a search found in this cell."]}}